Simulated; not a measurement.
{"formula": "V5WMn6", "space_group": "Cmmm", "property": "orbital make-up of the electronic states", "method": {"name": "r²SCAN, with Löwdin's projections of the states", "program": "our DFT code", "known_error": "In our tests on 61 crystals, our DFT code and VASP agreed within 0.05 eV on a centre and 1 point on a share nine times in ten, but another choice of orbitals often changes a share by 10 to 60% of itself, and typically moves a centre by 0.1 eV, or by 0.3 for an early metal's d and 0.7 for a metal's p."}, "notes": ["Our DFT code projects the states on free atoms' orbitals, made orthogonal by Löwdin's method, and our own script averages over energy, so counts and shares are approximate.", "A shell's centre is the mean energy of the middle 80% of its filled states, over all its element's atoms, and its marks are the means around their 10% and 90% points. Its count includes its share of the bonds, so a formally empty shell has one too.", "Energies are from the Fermi level, and states are counted down to −12 eV, or −17 for V 3d and W 5d. A shell may have gaps between its marks, so its centre is a mean and needn't be a level. Weight in a distant band can pull a mark far out, and the centre too.", "Densities of states are of both spins, and are converged to about 5%, except beside narrow peaks and in dips. Those at the Fermi level are averaged over about 0.1 eV, so beside a steep edge they take in its tail.", "The rest of the states lies in shells that aren't named, such as most elements' outer s, or in no orbital, as between the atoms. Most metals' empty p shells aren't projected on, so their neighbours' counts and shares take in part of that weight.", "These states are calculated without spin–orbit coupling, which would split W 5d.", "The remaining notes are on the crystal's structure and ground state.", "The magnetic orders were compared without spin–orbit coupling, which is strong on W, and can change which is lowest.", "r²SCAN can give a metal moments that are too large, or that the real one lacks, and can choose the wrong order.", "r²SCAN's large moments on V made several metals' volumes over 5% too large in our tests."], "values": {"filled_shells": {"V 3d": {"electrons_per_atom": 3.9, "centre_eV": -1.98, "lower_mark_eV": -3.8, "upper_mark_eV": -0.6}, "W 5d": {"electrons_per_atom": 5.1, "centre_eV": -2.97, "lower_mark_eV": -4.5, "upper_mark_eV": -0.9}, "Mn 3d": {"electrons_per_atom": 5.8, "centre_eV": -2.52, "lower_mark_eV": -3.9, "upper_mark_eV": -1.0}}, "states_at_the_fermi_level_per_eV_per_atom": 0.68, "mean_states_per_eV_per_atom_in_ranges_from_the_fermi_level": {"−1.5 to 0 eV": 0.96, "−0.3 to 0 eV": 0.59, "0 to 0.3 eV": 0.57, "0 to 1.5 eV": 0.85}, "shares_at_the_fermi_level_percent": {"V 3d": 42, "Mn 3d": 31, "W 5d": 10, "the rest": 17}, "states_at_the_fermi_level_per_eV_per_atom_of_its_element": {"V 3d": 0.68, "W 5d": 0.79, "Mn 3d": 0.43}}, "structure": {"cell": {"a": 4.237, "b": 12.713, "c": 5.987}, "sites": [["V", "2a", 0, 0, 0], ["V", "4i", 0, 0.3335, 0], ["V", "4j", 0, 0.3325, 0.5], ["W", "2d", 0, 0, 0.5], ["Mn", "4l", 0, 0.5, 0.2503], ["Mn", "8n", 0, 0.1668, 0.2489]], "relaxed_in": "r²SCAN", "starting_structure": "a calculated one from the Alexandria database"}, "ground_state": {"method": "r²SCAN", "program": "our DFT code", "energy_above_hull_meV_per_atom": 56, "magnetic_order": "ferrimagnetic"}, "notes_on_the_results": {"notes": ["Within 1.5 eV of the Fermi level the density of states, per eV and atom and averaged over about 0.1 eV, is highest (1.70) at the upper end of that range. Within 1.5 eV of the Fermi level it is lowest (0.45) at +0.35 eV."]}, "run_times": {"this_property": ["Our DFT code, r²SCAN single point with density of states (12 atoms, 486 k-points, 2,816-point k-mesh for the density of states, spin-polarised): 1.8 min on 16 vCPUs (AMD EPYC)."]}}